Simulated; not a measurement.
{"formula": "AgGaAl6", "space_group": "P4/mmm", "property": "electric field gradients and quadrupole couplings", "method": {"name": "r²SCAN", "program": "dft", "known_error": "In our tests on 74 crystals, 83 quadrupole couplings of various elements lay typically 10% from the measured ones, and within 25% four times in five, though small ones can be far off."}, "notes": ["The gradients are for atoms at rest. Vzz is the tensor's principal value of largest size. A coupling is the size of eQVzz/h, for the isotope's tabulated quadrupole moment Q (Stone, IAEA, INDC(NDS)-0833, 2021). A site's number counts its element's sites in the structure's order."], "caution": "Some of these results are doubtful; see the notes after them.", "structure": {"cell": {"a": 4.963, "c": 5.458}, "sites": [["Ag", "1a", 0, 0, 0], ["Ga", "1b", 0, 0, 0.5], ["Al", "1c", 0.5, 0.5, 0], ["Al", "1d", 0.5, 0.5, 0.5], ["Al", "4i", 0, 0.5, 0.2522]], "relaxed_in": "r²SCAN", "starting_structure": "a calculated one from the Alexandria database"}, "values": {"sites": {"Ag": {"Vzz_1e21_V_per_m2": -1.42, "asymmetry": 0.0}, "Ga": {"Vzz_1e21_V_per_m2": -2.42, "asymmetry": 0.0, "isotope": "69Ga", "quadrupole_coupling_size_MHz": 9.99, "highest_NQR_line_MHz": 5.0}, "Al1": {"Vzz_1e21_V_per_m2": -1.06, "asymmetry": 0.0, "Vzz_axis": "along c (towards a neighbouring Al)", "isotope": "27Al", "quadrupole_coupling_size_MHz": 3.76, "highest_NQR_line_MHz": 1.13}, "Al2": {"Vzz_1e21_V_per_m2": -0.76, "asymmetry": 0.0, "Vzz_axis": "along c (towards a neighbouring Al)", "isotope": "27Al", "quadrupole_coupling_size_MHz": 2.71, "highest_NQR_line_MHz": 0.813}, "Al3": {"Vzz_1e21_V_per_m2": 1.39, "asymmetry": 0.75, "Vzz_axis": "at right angles to c", "isotope": "27Al", "quadrupole_coupling_size_MHz": 4.93, "highest_NQR_line_MHz": 1.36}}}, "ground_state": {"method": "r²SCAN", "program": "dft", "energy_above_hull_meV_per_atom": 142, "magnetic_order": "none"}, "notes_on_the_results": {"notes": ["By Löwdin's projections, Al1's p orbital along the axis of Vzz holds 0.72 electrons, and the two across it 0.70 each on average; Al2's p orbital along the axis of Vzz holds 0.71 electrons, and the two across it 0.68 each on average; Al3's p orbital along the axis of Vzz holds 0.68 electrons, and the two across it 0.69 each on average. These counts move charge from anions to cations, so they compare only between sites with like neighbours, and to about 0.03 electron. In our tests an imbalance of under 0.2 electron followed the gradient poorly.", "At Ag and Ga, a coarser mesh of k-points may change the gradient by up to a quarter, or by 0.04 × 10²¹ V/m² where it is small."]}, "run_times": {"this_property": ["r²SCAN single point with electric field gradients (8 atoms, 2,880 k-points): 8 s on 16 vCPUs (AMD EPYC).", "r²SCAN single point with electric field gradients (8 atoms, 1,296 k-points): 12 s on 4 vCPUs (AMD EPYC).", "r²SCAN single point (8 atoms, 600 k-points): 10 s on 4 vCPUs (AMD EPYC).", "Together these used 3.6 vCPU-minutes."]}}